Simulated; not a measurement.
{"formula": "C8H7CoN3O2S2", "space_group": "P-1", "property": "surface energy and band edges", "of": {"face": "(0 1 1)", "termination": "S, with C at 1.17 Å beneath it as cut"}, "method": {"name": "r²SCAN+rVV10 on a slab, with HSE06 for the band edges that are marked so", "program": "dft", "known_error": "Magnets with a gap are untested, and on ten faces of other crystals ionisation energies were on average 0.8 eV too low in r²SCAN and 0.4 eV off in HSE06, and up to 1.7 and 1.1 too low."}, "notes": ["The slab was started in the crystal's magnetic order, and no other was tried at the face.", "Layers, chains or molecules can stay where the learned potential left them, with forces under the limit, so the outer atoms' moves are unsure.", "The moments are sizes, for each element's outermost atoms, however deep those lie. Each is within a sphere whose radius is about 0.4 of its atom's shortest bond, so a change in that bond at the face changes the value by that alone.", "The cut isn't flat, but goes round some atoms.", "The cut breaks 2.6 Co–S (2.61 Å) bonds per nm², for the two new faces together.", "The slab's atoms weren't shaken in DFT, so any distortion that orders the orbitals at the face may have been missed. In our tests with a U on six faces whose ions have a choice of orbitals, shaking lowered two surface energies, by 12 and 23%.", "The slab is bare and stoichiometric. A learned potential (PET-OMat) chose its cut and starting positions, from which r²SCAN+rVV10 relaxed it, with its middle held. A reconstruction may have been missed.", "The remaining notes are on the crystal's structure and ground state.", "Without a U, the gap in r²SCAN+rVV10 of a compound with moments on an open d shell can be several times too narrow.", "r²SCAN+rVV10 can choose the wrong magnetic order, or give one to a crystal that really has none."], "caution": "Some of these results are doubtful; see the notes after them.", "structure": {"cell": {"a": 7.373, "b": 8.242, "c": 10.074, "alpha": 71.74, "beta": 68.83, "gamma": 79.08}, "sites": [["Co", "2i", 0.1284, 0.1559, -0.0073], ["C", "2i", 0.0498, 0.8188, 0.3508], ["C", "2i", 0.1137, 0.7024, 0.4588], ["C", "2i", 0.1697, 0.5455, 0.8504], ["C", "2i", 0.2402, 0.5597, 0.426], ["C", "2i", 0.2376, 0.6666, 0.1767], ["C", "2i", 0.3068, 0.5457, 0.281], ["C", "2i", 0.405, 0.2926, 0.5122], ["C", "2i", 0.4779, 0.0499, 0.1418], ["O", "2i", 0.0313, 0.9094, 0.1147], ["O", "2i", 0.2856, 0.4456, 0.5387], ["N", "2i", 0.1083, 0.7972, 0.2134], ["N", "2i", 0.1567, 0.3983, 0.8777], ["N", "2i", 0.3794, 1.0422, 0.8831], ["H", "2i", 0.0637, 0.7184, 0.5696], ["H", "2i", 0.0503, 0.0694, 0.6337], ["H", "2i", 0.2777, 0.6639, 0.0629], ["H", "2i", 0.3415, 0.2277, 0.462], ["H", "2i", 0.4082, 0.4412, 0.2479], ["H", "2i", 0.4486, 0.6765, 0.5611], ["H", "2i", 0.4082, 0.2129, 0.6203], ["S", "2i", 0.1907, 0.7494, 0.8167], ["S", "2i", 0.2792, 0.1793, 0.1731]], "relaxed_in": "r²SCAN+rVV10", "starting_structure": "a measured one from the Crystallography Open Database", "slab": {"atoms": 276, "thickness_A": 20.7, "surface_cell": {"a": 10.83, "b": 14.75, "gamma": 101.1}}}, "values": {"surface_energy_J_per_m2": 0.15, "ionisation_energy_eV": 5.68, "electron_affinity_eV": 4.37, "ionisation_energy_hse06_eV": 6.71, "electron_affinity_hse06_eV": 3.15, "gap_at_face_eV": 1.3, "tensile_surface_stress_averaged_over_directions_N_per_m": 0.2, "outer_atoms_move_out_from_slab_middle_A": {"S": 0.01}, "moment_within_spheres_of_topmost_atoms_μB": {"Co": 2.39}, "their_moment_within_spheres_in_the_crystal_μB": {"Co": 2.46}}, "ground_state": {"method": "r²SCAN+rVV10", "program": "dft", "energy_above_hull_meV_per_atom": 362, "magnetic_order": "antiferromagnetic"}, "notes_on_the_results": {"notes": ["Relaxing moves S atoms by up to 1.7 Å, so the values are of a face that has rearranged, and may no longer end as it was cut.", "The remaining notes are on the crystal's structure and ground state.", "The crystal's relaxation moved far from the starting structure.", "Its volume ends 6% smaller and its cell's a ends 6% shorter than in the measured structure from which it began. The calculation leaves out thermal and zero-point expansion."]}, "run_times": {"this_property": ["The learned potential PET-OMat, first guess at the structure, which DFT may not use (92 atoms): 29 s on 4 vCPUs (Intel Xeon).", "The learned potential PET-OMat, screening and relaxations of candidate slabs, 6 runs: from 7 s (at most 96 atoms) to 21 min (at most 200 atoms, 6 faces) on 16 vCPUs, summing to 49 min.", "r²SCAN+rVV10 relaxation in a fixed cell, 5 runs (4 k-points, spin-polarised, cell with vacuum): from 7.4 min (276 atoms, 12 steps) to 15 min (276 atoms, 9 steps) on 16 vCPUs, summing to 59 min.", "r²SCAN+rVV10 single point, 10 runs (spin-polarised): from 21 s (92 atoms, 16 k-points) to 5.1 min (276 atoms, 4 k-points, cell with vacuum) on 16 vCPUs, summing to 24 min.", "r²SCAN+rVV10 single point with band energies, 3 runs (spin-polarised): from 41 s (92 atoms, 8 k-points, bands at 1 k-point) to 14 min (276 atoms, 4 k-points, bands at 14 k-points, cell with vacuum) on 16 vCPUs, summing to 20 min.", "HSE06 single point with band energies (92 atoms, 8 k-points, bands at 1 k-point, spin-polarised): 2.1 min on 32 vCPUs (AMD EPYC).", "HSE06 single point, 2 runs (184 atoms, 2 k-points, spin-polarised, cell with vacuum): 6.2 to 17 min each on 16 vCPUs.", "Together these used 48 vCPU-hours.", "These runs were for 3 cuts of its faces together."]}}